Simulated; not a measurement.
{"formula": "Rb2KAgO2", "space_group": "Pnnm", "property": "relaxed structure and formation energy", "method": {"name": "r²SCAN+rVV10", "program": "dft"}, "notes": ["The hull is built from a list of measured and predicted phases of these elements, in the same method. Most of those were relaxed by a learned potential and then loosely by DFT, which in a few left the potential's cell as it was.", "In our tests the cohesive energies of 22 transition metals missed by 0.4 eV per atom on average, and a compound carries its elements' errors in proportion.", "The formation energy is relative to bcc Rb, bcc K, fcc Ag and O₂ molecules.", "Our list of phases has no other structure of this formula, so none was compared.", "r²SCAN+rVV10 puts Cu's and Ag's filled d levels too high, so such a compound's gap is typically 0.8 to 1.5 eV too narrow, and can close."], "values": {"formation_energy_eV_per_atom": -1.035, "energy_above_hull_meV_per_atom": 35, "cohesive_energy_eV_per_atom": 2.94, "band_gap_eV": 2.0, "gap_is_direct": false, "least_direct_gap_eV": 2.11, "density_g_per_cm3": 4.16, "volume_Å3_per_atom": 23.26, "magnetic_order": "none", "dimensions_of_bonding": 3, "is_polar": false, "nearest_neighbours_Å": {"Ag–O": 2.02, "Rb–O": 2.71, "K–O": 2.81}, "neighbours": {"Rb": "3 O at 2.71 Å [RbO₃, with angles of 101 and 124°]", "K": "4 O at 2.81 Å [KO₄ square, angles 84 to 96°]", "Ag": "2 O at 2.02 Å (180° apart)", "O": "1 Ag at 2.02 Å, 3 Rb at 2.71 Å and 2 K at 2.81 Å [OAgRb₃K₂ octahedron, angles 80 to 101°]"}, "shortest_distances_of_other_pairs_Å": {"Rb–Ag": 3.51, "Rb–K": 3.54, "K–Ag": 3.66, "Rb–Rb": 3.66}, "lowest_mixture_of_other_formulas": [{"formula": "Rb3AgO2", "space_group": "P2_12_12_1", "share_of_atoms": 0.667, "formation_energy_eV_per_atom": -1.057, "structure_is_from": "the Materials Project"}, {"formula": "K3AgO2", "space_group": "P2_12_12_1", "share_of_atoms": 0.333, "formation_energy_eV_per_atom": -1.097, "structure_is_from": "the Materials Project"}], "energy_above_that_mixture_meV_per_atom": 35}, "structure": {"cell": {"a": 6.015, "b": 11.112, "c": 4.175}, "sites": [["Rb", "4g", 0.3617, 0.2518, 0], ["K", "2a", 0, 0, 0], ["Ag", "2c", 0, 0.5, 0], ["O", "4g", 0.2648, 0.6117, 0]], "relaxed_in": "r²SCAN+rVV10", "before_relaxation": {"source": "a calculated one, made by putting other elements into a structure from the Materials Project or the Crystallography Open Database and relaxing it with the learned potential PET-OMat", "space_group": "Pnnm", "cell": {"a": 6.251, "b": 11.345, "c": 4.338}, "sites": [["Rb", "4g", 0.3891, 0.2419, 0], ["K", "2a", 0, 0, 0], ["Ag", "2c", 0, 0.5, 0], ["O", "4g", 0.2579, 0.6109, 0]]}}, "notes_on_the_results": {"notes": ["DFT reaches this structure both by itself and after a learned potential has taken the relaxation's first steps. No distortion of lower symmetry was looked for, except any that an order of spins or orbitals brings, so the crystal may be unstable against one.", "No moments survive from a start with parallel spins.", "The band gap is indirect, from the zone-boundary point k = (0, 0.5, 0.5) to Γ. The least direct gap lies at Γ. Here k is in the reciprocal axes of the conventional cell."], "on_the_method": {"known_error": "On compounds with a large volume per atom in our tests, it missed measured formation enthalpies by 0.06 eV per atom and volumes by 1.7% on average. Its competing phases and elements may have used any of our builds. Put on one zero, their energies agreed within 0.13 meV per atom in nine of ten, but about one magnetic run in fifty ended in another state."}}, "run_times": {"relaxation_and_ground_state": ["The learned potential PET-MAD, first guess at the structure, which DFT may not use (12 atoms): 17 s on 4 vCPUs (Intel Xeon).", "r²SCAN+rVV10 single point, 3 runs (12 atoms): from 13 s (36 k-points, spin-polarised) to 28 s (140 k-points) on 4 vCPUs (Intel Xeon), summing to 69 s.", "r²SCAN+rVV10 relaxation, 2 runs (12 atoms): 21 s (24 k-points, 5 steps) and 28 s (36 k-points, 7 steps) on 4 vCPUs (Intel Xeon).", "r²SCAN+rVV10 single point with band energies (12 atoms, 32 k-points, bands at 65 k-points): 6 s on 16 vCPUs (Intel Xeon).", "r²SCAN+rVV10 single point with band energies (12 atoms, 32 k-points, bands at 15 k-points): 21 s on 4 vCPUs (Intel Xeon).", "Together these used 12 vCPU-minutes."]}}